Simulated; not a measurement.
{"formula": "SrZn(SO4)2", "space_group": "R-3", "property": "effective masses", "method": {"name": "r²SCAN without spin–orbit coupling or phonons, as the bare bands' conductivity masses, averaged over each edge's carriers at 300 K", "program": "The DFT code and BoltzTraP2 26.3.1", "known_error": "We have no test on bands as narrow as its holes', whose masses depend strongly on the functional, and whose real carriers often hop as small polarons, while in our tests the electrons' masses of 12 semiconductors were 8% off HSE06's."}, "notes": ["A carrier's mass is the harmonic mean over directions.", "The distance to the next band is the least at one k-point, among the states within 0.1 eV of the edge.", "Coordinates of k are in the reciprocal axes of the conventional cell.", "The remaining notes are on the crystal's structure and ground state.", "The gap in r²SCAN is typically 20 to 30% too narrow, by our tests."], "structure": {"cell": {"a": 4.786, "c": 21.275}, "sites": [["Sr", "3a", 0, 0, 0], ["Zn", "3b", 0, 0, 0.5], ["S", "6c", 0, 0, 0.2468], ["O", "6c", 0, 0, 0.3166], ["O", "18f", 0.0056, 0.2974, 0.2258]], "relaxed_in": "r²SCAN", "starting_structure": "a calculated one from the Alexandria database"}, "values": {"electron_mass_mₑ": 0.53, "electron_masses_by_direction_mₑ": {"in the ab plane": 0.52, "along c": 0.56}, "electron_density_of_states_mass_mₑ": 0.52, "effective_density_of_conduction_states_at_300_K_per_cm3": 9.5e+18, "conduction_bottom_at": "Γ", "distance_to_the_next_conduction_band_eV": 2.26, "hole_mass_mₑ": 4.2, "hole_masses_by_direction_mₑ": {"in the ab plane": 2.9, "along c": 39}, "hole_density_of_states_mass_mₑ": 18, "effective_density_of_valence_states_at_300_K_per_cm3": 1.9e+21, "valence_top_at": "near k = (0.14, 0.43, 1)", "distance_to_the_next_valence_band_eV": 0.0}, "ground_state": {"method": "r²SCAN", "program": "dft", "energy_above_hull_meV_per_atom": 24, "magnetic_order": "none"}, "run_times": {"this_property": ["r²SCAN single point with band energies, 3 runs (12 atoms, 81 k-points): from 6 s (bands at 18 k-points) to 9 s (bands at 68 k-points) on 4 vCPUs (AMD EPYC), summing to 21 s.", "r²SCAN single point with band energies, 4 runs (12 atoms, 81 k-points): from 8 s (bands at 320 k-points) to 13 s (bands at 297 k-points) on 16 vCPUs (AMD EPYC), summing to 42 s.", "BoltzTraP2, band interpolation and Boltzmann transport (12 atoms, 5 bands, 611 irreducible k-points): 37 s on 4 vCPUs (AMD EPYC).", "Together these used 15 vCPU-minutes."]}}